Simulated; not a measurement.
{"fragment": "CNH2", "formula": "CH2N", "face": "CoAl(110)", "about": "Part of a network of reactions for the thermal atomic layer deposition of CoAl on itself. The slab was cut from the crystal at rev-vdW-DF2's lattice (a = 2.839 Å), and is 6.2 Å thick, with its lowest 50% of atoms held and Al and Co outermost. It's the face that NiAl and RhAl have lowest in rev-vdW-DF2, and its surface energy is 5% above that of CoAl's own lowest, (210), at the middle of the film's range of chemical potentials. In rev-vdW-DF2's tests of this slab with Cl, CO and an adatom, a finer k-mesh than the energies' moved an energy of adsorption by up to 0.02 eV (0.8%), a wider cell (where the site was the same) by 0.006 eV (0.3%), and more held layers by 0.04 eV (1.9%), where the percentages are of those energies' mean size. The clean slab has no moment in rev-vdW-DF2, but r²SCAN+rVV10 has a magnetic state that is 41 meV an atom lower, which isn't used.", "method": "Plane-wave PAW DFT. rev-vdW-DF2 made the structures and vibrations, from starts that learned potentials proposed, and r²SCAN+rVV10, optB88-vdW and RPBE are single points on those structures. optB88-vdW is close kin to rev-vdW-DF2, so their agreement shows little, and RPBE has no dispersion, so it binds large fragments too weakly. A star marks what is adsorbed. Each fragment is alone in its cell on a clean face, where a film that grows is crowded and rough. Energies are electronic, with no zero-point energy unless they say so. The slab is Al32Co32, with its lowest 32 atoms held, in a cell of 0.91 nm² by 22.5 Å, with a dipole correction. Its k-mesh is 2×2 shifted for structures and 3×3 shifted for energies, which are extrapolated from a Gaussian smearing of 0.2 eV. Each energy had a search for lower electronic states. rev-vdW-DF2's also tested for a magnet, and the other methods have spin only where it found one. Free molecules and solids were relaxed in rev-vdW-DF2 too, in cells and meshes of their own, and each method has one cutoff for them and the slab. Atoms count as bonded within 1.22 times the sum of their covalent radii plus 0.1 Å, and hollows of different stacking aren't told apart. Wavenumbers are with the slab held still, so by the reduced mass the stretch of a bond to one of its atoms is too low, by up to about half where that atom is much the lighter.", "search": "The learned potential PET-MAD relaxed 40 starts, which were made by docking it at random sites. It then tried 16 changes to the lowest. Another learned potential relaxed 96 more starts. DFT relaxed 2 of the proposed structures.", "known_errors": ["Against 9 binding energies of H, O and small molecules on Ru, Rh and Ir, derived from measurements, the mean absolute error was 0.33 eV (29% of the mean size) in rev-vdW-DF2, 0.49 (43%) in r²SCAN+rVV10, 0.33 (29%) in optB88-vdW and 0.29 (25%) in RPBE. In rev-vdW-DF2, all of them were too strong. RPBE's error is mostly that of NH₃ and two alkanes, which it binds too weakly or not at all. In rev-vdW-DF2, 7 differences between them of over 0.2 eV (0.61 on average) were 25% off, and 100% had the right sign. So rev-vdW-DF2 missed our pass mark (0.2 eV and 25%, with differences under 50% off and 85% right in sign). Trends between faces are barely tested. No measured case had a halogen, a precursor or a large ligand, or was on Mo or a compound.", "A random 75 early fragments were searched again, about three times as hard and from another seed. In rev-vdW-DF2 that found a state over 0.1 eV lower (3% of a mean formation energy) in 6 of them, by at most 0.8 eV. The larger ones among them had had about 50 to 65 starts on PET-MAD, where later ones have 112."], "formation_energy_eV": {"reaction": "CH4(g) + NH3(g) → CNH2* + 2.5 H2(g)", "rev-vdW-DF2": 0.61, "r²SCAN+rVV10": 0.68, "optB88-vdW": 0.67, "RPBE": 1.25, "range": "0.64 eV, 80% of their mean size (0.07 eV without RPBE)", "signs": "agree"}, "in_rev-vdW-DF2": {"bonded": "C to 2 Al and 2 Co", "bonds_to_the_slab_Å": {"C1–Co(s)": [1.84, 1.84], "C1–Al(s)": [2.44, 2.45]}, "own_bonds_Å": {"C1–N2": 1.34, "N2–H3": 1.02, "N2–H4": 1.02}, "bader_charge_e": -0.54, "bader_charges_e": {"C1": -0.19, "N2": -1.15, "H3": 0.4, "H4": 0.4}, "work_function_eV": {"clean": 5.0, "with_it": 4.14}, "d_band_centre_of_the_bonded_atoms_when_clean_eV": -0.72, "largest_move_of_a_slab_atom_Å": 0.15, "wavenumbers_cm-1": "91 176 344 407 422 434 454 1077 1342 1557 3390 3503", "poses_and_their_eV_above_it_on_the_structures_mesh": [["C to 2 Al and 2 Co", 0.0], ["C to 1 Al and 2 Co; N to 1 Co", 0.73]], "structure_Å": "C1 0.00 0.00 1.19; N2 -0.01 0.00 2.53; H3 -0.51 -0.71 3.06; H4 0.49 0.72 3.06; Al(s) -1.72 1.22 -0.03; Al(s) 1.73 -1.22 -0.03; Co(s) 0.75 1.06 -0.12; Co(s) -0.74 -1.06 -0.12"}, "run_times": ["a search for a fragment's poses with the learned potential PET-MAD (68 atoms): 161 s on 16 vCPUs (AMD EPYC).", "relaxations with a learned potential, and not DFT (68 atoms): 20 s on one shared H100.", "rev-vdW-DF2 relaxation of a slab, 3 runs (64 to 68 atoms): 17 to 54 s each on 16 vCPUs (AMD EPYC).", "rev-vdW-DF2 single point on a slab, with a search for lower electronic states, 3 runs (64 to 68 atoms): 11 to 302 s each on 16 vCPUs (AMD EPYC).", "r²SCAN+rVV10 single point on a slab, with a search for lower electronic states, 2 runs (64 to 68 atoms): 62 to 103 s each on 16 vCPUs (AMD EPYC).", "optB88-vdW single point on a slab, with a search for lower electronic states, 2 runs (64 to 68 atoms): 23 to 40 s each on 16 vCPUs (AMD EPYC).", "RPBE single point on a slab, with a search for lower electronic states, 2 runs (64 to 68 atoms): 15 to 27 s each on 16 vCPUs (AMD EPYC).", "rev-vdW-DF2 force constants of an adsorbate by finite differences in the DFT code (68 atoms): 407 s on 16 vCPUs (AMD EPYC)."]}